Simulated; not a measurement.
{"formula": "LaAs2", "space_group": "P2_1/c", "property": "point defect", "of": {"defect": "C on As's site", "site": ["As", "4e", 0.284, 0.6228, 0.4506]}, "method": {"name": "HSE06 supercell at one k-point, with the atoms held where r²SCAN+rVV10 left them after a search in PBEsol, and corrected for its size", "program": "VASP 6.6.1, with our DFT code for the band gap and the permittivities, our DFT code for the step to the valence-band top, and pydefect 0.10.1 for the correction", "known_error": "Only two deep acceptors' levels were checked, which were 0.06 and 0.13 eV deeper than measured. Any check of this hybrid's levels against measurement, here or in the notes, used r²SCAN's step from the supercell's highest filled level to the valence-band top. None was repeated with the hybrid's own step, which is used here. That step is calculated in our DFT code, and is taken to be the same in VASP."}, "notes": ["Only the nearest neighbours are listed, so longer bonds may be left out."], "caution": "Some of these results are doubtful; see the notes after them.", "structure": {"cell": {"a": 4.24, "b": 6.935, "c": 10.683, "beta": 106.6}, "sites": [["La", "4e", 0.0877, 0.1847, 0.361], ["As", "4e", 0.284, 0.6228, 0.4506], ["As", "4e", 0.4649, 0.15, 0.6704]], "relaxed_in": "r²SCAN+rVV10", "starting_structure": "a calculated one from the Materials Project"}, "values": {"host_band_gap_eV": 0.4, "stable_charges": [1, 0, -1], "transition_levels": [{"charges": "+1/0", "above_valence_band_eV": 0.15, "below_conduction_band_eV": 0.25}, {"charges": "0/-1", "above_valence_band_eV": 0.25, "below_conduction_band_eV": 0.15}]}, "ground_state": {"method": "r²SCAN+rVV10", "program": "our DFT code", "energy_above_hull_meV_per_atom": 0, "magnetic_order": "none"}, "notes_on_the_results": {"notes": ["Charges from +1 to −1 were calculated, in a supercell of 48 atoms whose images lie 11.0 Å apart. There, at one mean-value k-point, away from Γ, VASP relaxed ten defect structures with PBEsol, and then, with r²SCAN+rVV10, the best at each charge that the defect held. A relaxation stops, often at its first step in the second functional, once it is predicted to gain under 4 meV more in the first or 8 meV in the second, and that gain is counted. One that runs out of steps may have up to 50 meV left. The size correction (after Kumagai and Oba) uses a static permittivity of 19 to 27 by axis. Of two sites it is on the one that is lowest at a charge of −1, by 0.29 eV in PBEsol. Its other charges were started only there, and on another site its levels may differ.", "VASP then ran HSE06 on three of the defect's structures and on the perfect cell, with the atoms held. Those are the states that were stable in r²SCAN or might become so, and the hybrid hasn't tested any other charge. The valence-band top is the perfect cell's highest level, moved by HSE06's own step from its k-point to the true top, and the gap of 0.4 eV is HSE06's by our DFT code. The step from the perfect cell's highest filled level to the valence-band top is 0.55 eV, by two HSE06 runs in our DFT code on r²SCAN+rVV10's structures: the perfect supercell at its one k-point, and the crystal's own cell on a k-mesh. Having only one k-point shifts that level, usually downwards through the exact exchange, and counting the step from it cancels that error.", "As the Fermi level rises through the gap, the defect's charge goes from +1 to 0, then −1. (+1/0) lies 0.15 eV above the valence-band top and 0.25 eV below the conduction-band bottom. (0/−1) lies 0.25 eV above the valence-band top and 0.15 eV below the conduction-band bottom.", "Counting from the valence-band top, the study from r²SCAN+rVV10's energies, in the same gap, has (+1/0) at 0.12 eV; (0/−1) at 0.22 eV.", "At a charge of −1, it has 2 As at 1.99 to 2.02 Å, where As had 2 As at 2.46 to 2.50 Å, and lies 0.6 Å off the site. At a charge of 0, with one unpaired electron and 41% of the atoms' spin on one C, it has 2 As at 1.97 Å, where As had 2 As at 2.46 to 2.50 Å, and lies 0.6 Å off the site. At a charge of +1, it has 2 As at 1.93 Å, where As had 2 As at 2.46 to 2.50 Å, and lies 0.8 Å off the site.", "Much of the conduction-band bottom lies on La, whose 4f levels r²SCAN+rVV10 misplaces, so the defect's levels are less sure than usual.", "The charge 0 is stable by only 0.05 eV, which is within this method's error, so it may not be stable at all.", "The remaining notes are on the crystal's structure and ground state.", "In r²SCAN+rVV10, a gap as narrow as this crystal's is often half the real one, or less."]}, "run_times": {"this_property": ["Our DFT code, r²SCAN single point, 2 runs (12 atoms): 11 s (36 k-points) and 24 s (126 k-points) on 4 vCPUs (AMD EPYC).", "Our DFT code, r²SCAN single point with band energies, 2 runs (12 atoms, 72 k-points): 12 s (bands at 47 k-points) and 20 s (bands at 157 k-points) on 16 vCPUs (AMD EPYC).", "Our DFT code, r²SCAN single point with band energies (12 atoms, 72 k-points, bands at 10 k-points): 15 s on 4 vCPUs (AMD EPYC).", "Our DFT code, HSE06 single point with band energies (12 atoms, 48 k-points, bands at 7 k-points): 5.4 min on 16 vCPUs (Intel Xeon).", "Our DFT code, r²SCAN single point with band energies (12 atoms, 72 k-points, bands at 4 k-points): 26 s on 4 vCPUs (Intel Xeon).", "Our DFT code, r²SCAN DFPT Γ-point phonons, permittivity and Born charges with their ground state (12 atoms, 72 k-points, further k-points of its own for the field's response): 2.4 min on 16 vCPUs (Intel Xeon).", "pydefect, finite-size charge corrections, 11 runs: 2 s each on 4 vCPUs (AMD EPYC), summing to 22 s.", "Our DFT code, HSE06 single point of the perfect supercell for the step to the valence-band top (48 atoms, 1 k-point): 58 s on 16 vCPUs (Intel Xeon).", "Our DFT code, HSE06 single point with band edges for the step to the valence-band top (12 atoms, 72 k-points): 28 s on 16 vCPUs (Intel Xeon).", "Its runs, timed or not, include those on the perfect crystal, and the semilocal search for the defect's structures."]}}